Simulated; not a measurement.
{"formula": "ScNi2", "space_group": "Fd-3m", "property": "relaxed structure and ground state", "method": {"name": "revPBE+D3", "program": "dft", "in_general": "The crystal is relaxed with density functional theory in a plane-wave PAW code, using revPBE+D3, with spin. That is revPBE, a GGA functional, with the D3(BJ) correction for dispersion forces. DFT starts from a learned potential's guess (PET-MAD or PET-OMat) where that lies near the starting structure, and from the starting structure too where the guess goes far. A few collinear magnetic orders are tried wherever a moment survives, and the relaxation keeps the starting symmetry unless such an order lowers it. All this is at 0 K, for perfectly ordered crystals, without zero-point energy, spin–orbit coupling or a Hubbard U."}, "structure": {"origin_choice": 2, "cell": {"a": 6.79}, "sites": [["Sc", "8a", 0.125, 0.125, 0.125], ["Ni", "16d", 0.5, 0.5, 0.5]], "relaxed_in": "revPBE+D3", "starting_structure": "a measured one from the Crystallography Open Database", "before_relaxation": {"space_group": "Fd-3m", "origin_choice": 2, "cell": {"a": 6.906}, "sites": [["Sc", "8a", 0.125, 0.125, 0.125], ["Ni", "16d", 0.5, 0.5, 0.5]]}}, "values": {"volume_Å3_per_atom": 13.04, "density_g_per_cm3": 6.89, "formation_energy_eV_per_atom": -0.559, "band_gap_eV": 0.0, "magnetic_order": "none"}, "measured": ["Measured at an unlisted temperature: a = 6.906 Å (Izvestiya Akademii Nauk SSSR, Metally, page 203, 1984; COD 1522484). The relaxed volume is 5.0% smaller."], "notes_on_the_results": {"notes": ["Relaxed ScNi₂: space group Fd-3m, 6 atoms in the primitive cell, 13.04 Å³ per atom, 6.89 g/cm³", "Neighbours: Sc has 12 Ni at 2.81 Å and 4 Sc at 2.94 Å. Ni has 6 Ni at 2.40 Å and 6 Sc at 2.81 Å [icosahedron].", "Formation energy: −0.559 eV per atom, from hcp Sc (space group P6_3/mmc) and ferromagnetic fcc Ni (space group Fm-3m).", "Magnetism: no moments. No lower state came from starting with parallel spins.", "Band gap (revPBE+D3): none, so it is a metal. The density of states at the Fermi level, averaged over about 0.1 eV, is 0.63 per eV per atom."]}, "run_times": {"this_calculation": ["revPBE+D3 single point, 5 runs (6 atoms): from 4 s (5×5×5 k-mesh, spin-polarised) to 5 s (10×10×10 k-mesh) on 4 vCPUs, summing to 22 s.", "revPBE+D3 relaxation (6 atoms, 8×8×8 k-mesh, 6 steps): 6 s on 4 vCPUs (AMD EPYC).", "revPBE+D3 single point with band energies (6 atoms, 8×8×8 k-mesh, bands at 108 k-points): 6 s on 4 vCPUs (AMD EPYC).", "s-dftd3, D3 dispersion energies at several volumes (6 atoms): 2 s on 4 vCPUs (AMD EPYC).", "Together these used 2.4 vCPU-minutes."]}}